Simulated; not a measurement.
{"formula": "In2Te3", "space_group": "Imm2", "property": "relaxed structure and ground state", "method": {"name": "MS2", "program": "VASP 6.6.1", "in_general": "The crystal is relaxed with density functional theory in VASP, a plane-wave PAW code, using MS2, a meta-GGA functional, with spin. DFT starts from a learned potential's guess (PET-MAD or PET-OMat) where that lies near the starting structure, and from the starting structure too where the guess goes far. A few collinear magnetic orders are tried wherever a moment survives, and the relaxation keeps the starting symmetry unless such an order lowers it. All this is at 0 K, for perfectly ordered crystals, without zero-point energy, spin–orbit coupling, a Hubbard U or long-range dispersion forces. VASP gives the energies, forces and stresses, and our own optimiser moves the atoms and the cell, with the stress corrected for the finite cutoff. In our tests, runs on one structure settled in states up to 0.17 eV per atom apart, and volumes were up to 8% too small.", "caveats": ["Spin–orbit coupling, which is left out, may narrow or close this gap. In our tests on 257 tellurides, pooled over methods from PBE and r²SCAN to hybrids and G₀W₀, it took 0.2 eV off the gap in the median, and up to 0.6.", "The real crystal is zinc blende with a third of its In sites empty, at random or in a large superstructure. This is a small ordered model of it, in Imm2."]}, "structure": {"cell": {"a": 4.387, "b": 13.211, "c": 6.27}, "sites": [["In", "4d", 0, 0.1602, 0], ["Te", "2a", 0, 0, 0.276], ["Te", "4d", 0, 0.3491, 0.2108]], "relaxed_in": "MS2", "starting_structure": "a calculated one from the Materials Project", "before_relaxation": {"space_group": "Imm2", "cell": {"a": 4.474, "b": 13.414, "c": 6.449}, "sites": [["In", "4d", 0, 0.1613, 0], ["Te", "2a", 0, 0, 0.2669], ["Te", "4d", 0, 0.3476, 0.2166]]}}, "values": {"volume_Å3_per_atom": 36.34, "density_g_per_cm3": 5.6, "formation_energy_eV_per_atom": -0.289, "band_gap_eV": 0.52, "least_direct_gap_eV": 0.57, "magnetic_order": "none"}, "notes_on_the_results": {"notes": ["Relaxed In₂Te₃: space group Imm2, 5 atoms in the primitive cell, 36.34 Å³ per atom, 5.60 g/cm³", "Neighbours: In has 4 Te (1 at 2.73, 1 at 2.82 and 2 at 2.85 Å) [InTe₄ tetrahedron, angles 101 to 113°]. Te1 has 2 In at 2.73 Å (101° apart). Te2 has 3 In (1 at 2.82 and 2 at 2.85 Å).", "Formation energy: −0.289 eV per atom, from tetragonal In (space group I4/mmm) and trigonal Te (space group P3_121).", "Magnetism: no moments survive from a start with parallel spins.", "Band gap (MS2): 0.52 eV, indirect, from the zone-boundary point k = (0, 1, 0) to Γ. The least direct gap is 0.57 eV, at Γ. Spin–orbit coupling, which is left out, may narrow or close this gap. In our tests on 257 tellurides, pooled over methods from PBE and r²SCAN to hybrids and G₀W₀, it took 0.2 eV off the gap in the median, and up to 0.6. Here k is in the reciprocal axes of the conventional cell."]}, "run_times": {"this_calculation": ["The learned potential PET-MAD, first guess at the structure, which DFT may not use (5 atoms): 16 s on 4 vCPUs (AMD EPYC).", "VASP, MS2 single point (5 atoms, 24 k-points, spin-polarised, light settings): 1.7 min on 4 vCPUs (AMD EPYC).", "The learned potential PET-OMat, finite-difference Hessian to precondition DFT's relaxation, 2 runs (5 atoms): 11 to 13 s each on 4 vCPUs (AMD EPYC).", "VASP, MS2 relaxation (5 atoms, 48 k-points, 3 steps): 3.5 min on 4 vCPUs (AMD EPYC).", "VASP, MS2 relaxation (5 atoms, 120 k-points, 3 steps): 2.0 min on 16 vCPUs (AMD EPYC).", "VASP, MS2 single point with band energies (5 atoms, 120 k-points, bands at 125 k-points): 11 min on 4 vCPUs (AMD EPYC).", "Together these used 98 vCPU-minutes."]}}